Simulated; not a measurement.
{"formula": "La8PdCu2", "space_group": "C2/m", "property": "electric field gradients and quadrupole couplings", "method": {"name": "r²SCAN", "program": "our DFT code", "known_error": "In our tests on 74 crystals, 83 quadrupole couplings of various elements lay typically 10% from the measured ones, and within 25% four times in five, though small ones can be far off."}, "notes": ["The gradients are for atoms at rest. Vzz is the tensor's principal value of largest size. A coupling is the size of eQVzz/h, for the isotope's tabulated quadrupole moment Q (Stone, IAEA, INDC(NDS)-0833, 2021). A site's number counts its element's sites in the structure's order.", "The gradient at Pd is what is left of large parts that cancel. In our repeats of gradients over 0.3 × 10²¹ V/m² that passed our other checks, our DFT code's and VASP's sizes differed by over a quarter at 3 of 36 sites of Pd and 12 of 55 of Pt."], "caution": "Some of these results are doubtful; see the notes after them.", "structure": {"cell": {"a": 18.775, "b": 5.196, "c": 6.97, "beta": 103.62}, "sites": [["La", "4i", 0.087, 0, 0.4533], ["La", "4i", 0.1702, 0, -0.0186], ["La", "4i", 0.3025, 0, 0.6505], ["La", "4i", 0.4678, 0, 0.2069], ["Pd", "2a", 0, 0, 0], ["Cu", "4i", 0.316, 0, 0.2507]], "relaxed_in": "r²SCAN", "starting_structure": "a calculated one from the Alexandria database"}, "values": {"sites": {"La1": {"Vzz_1e21_V_per_m2": -10.0, "asymmetry": 0.51, "isotope": "139La", "quadrupole_coupling_size_MHz": 49.8, "highest_NQR_line_MHz": 10.4}, "La2": {"Vzz_1e21_V_per_m2": -5.4, "asymmetry": 0.63, "isotope": "139La", "quadrupole_coupling_size_MHz": 26.9, "highest_NQR_line_MHz": 5.52}, "La3": {"Vzz_1e21_V_per_m2": 7.41, "asymmetry": 0.27, "isotope": "139La", "quadrupole_coupling_size_MHz": 36.9, "highest_NQR_line_MHz": 7.85}, "La4": {"Vzz_1e21_V_per_m2": -2.14, "asymmetry": 0.37, "isotope": "139La", "quadrupole_coupling_size_MHz": 10.7, "highest_NQR_line_MHz": 2.25}, "Pd": {"Vzz_1e21_V_per_m2": 4.53, "asymmetry": 0.27, "isotope": "105Pd", "quadrupole_coupling_size_MHz": 72.3, "highest_NQR_line_MHz": 21.4}, "Cu": {"Vzz_1e21_V_per_m2": 3.05, "asymmetry": 0.98, "isotope": "63Cu", "quadrupole_coupling_size_MHz": 16.2, "highest_NQR_line_MHz": 9.33}}}, "ground_state": {"method": "r²SCAN", "program": "our DFT code", "energy_above_hull_meV_per_atom": 29, "magnetic_order": "none"}, "notes_on_the_results": {"notes": ["By Löwdin's projections, Cu's d orbitals hold 9.64 electrons, and dxy + dx²−y² − (dxz + dyz)/2 − dz² is +0.01, with z along the axis of Vzz. These counts move charge from anions to cations, so they compare only between sites with like neighbours, and to about 0.03 electron. A positive imbalance makes Vzz more positive, but uneven p orbitals, which aren't counted, often outweigh it.", "At La1, La2, La3, La4 and Pd, a coarser mesh of k-points may change the gradient by up to a quarter, or by 0.04 × 10²¹ V/m² where it is small.", "Where the asymmetry is near 1, Vzz's sign and axis say little."]}, "run_times": {"this_property": ["Our DFT code, r²SCAN single point with electric field gradients, 2 runs (11 atoms): 15 s (280 k-points) and 29 s (576 k-points) on 16 vCPUs (AMD EPYC).", "Our DFT code, r²SCAN single point (11 atoms, 280 k-points): 25 s on 16 vCPUs (AMD EPYC).", "Together these used 18 vCPU-minutes."]}}